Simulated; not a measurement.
{"material": "amorphous SiO₂/largely crystalline HfO₂ with an oxide layer of 75% Ga and 25% W", "family": "dipole layers between amorphous silica and largely crystalline hafnia", "design": {"dopant": "W", "codopant": "Ga", "share": 75}, "added_cations_1e14_per_cm2": {"Ga": 5.44, "W": 1.81}, "method": "Learned potentials made this structure. NEP89 quenched the two films, and PET-MAD relaxed them, and then, with every mass set to 25 u, melted the middle of the stack at 5000 K, held it at 3200 K for 4.5 ps, cooled it to 1400 K in 9 ps and then to 100 K, and relaxed it. r²SCAN at 500 eV (PAW, Γ point, dipole correction) then relaxed it for up to 12 steps, towards 0.12 eV/Å. Atoms tagged 0 stayed where the potentials put them, and those tagged 2 moved as one body. The undoped stacks' and crystalline oxides' values were calculated beforehand in the DFT code, with the same PAW files. A threshold shift is the vacuum step of a blank, which is the same stack with a layer of HfO₂, less this stack's.", "check_against_measurements": "This method missed its check: for six elements, differences between mean shifts were 0.32 V off, where 0.25 was allowed and predicting no change gives 0.44. That supports a large change's direction, and not its size. The other quantities are unchecked. No measured shift was compared for Ga. No measured shift was compared for W.", "limits": "There is no silicon channel, gate metal or fixed charge, and the layer was put at the interface by hand. The potentials have no explicit long-range electrostatics. PET-MAD's energies favour large dipoles more than r²SCAN's do, so it probably exaggerates differences between layers. The slab's free faces can set its gap. The melt's height is fixed by an assumed volume for each oxide, which the added thickness mostly repeats.", "note": "This is one small glass. Its step scatters from glass to glass by 0.6 to 1.2 V, depending on the layer, so only the mean of many is a prediction. A state's shares are as the DFT code divides it among the atoms, and another division would give other shares.", "zero_of_the_shifts": "The blank only adds HfO₂ to HfO₂, which should shift nothing, yet its vacuum step lies 0.26 ± 0.05 V from that of the stack with no layer, for an unknown cause. So the zero of these shifts is unsure by about that much, and those from the blank were mostly more negative than the measured ones.", "threshold_shift_of_all_cells_V": {"mean": 0.185, "standard_error": 0.071, "cells": 127, "mean_from_the_stack_with_no_layer": 0.453}, "r2SCAN": {"vacuum_step_hafnia_less_silica_eV": -1.703, "slab_gap_eV": 3.314, "highest_filled_state_shares": {"O": 0.95, "Si": 0.0, "Hf": 0.05, "Ga": 0.0, "W": 0.0}, "lowest_empty_state_shares": {"O": 0.4, "Si": 0.01, "Hf": 0.02, "Ga": 0.02, "W": 0.54}, "threshold_shift_V": -0.683, "largest_force_left_eV_per_angstrom": 0.082, "dopants": {"Ga": {"effective_coordination_number": 4.15, "oxygen_bond_angstrom": 1.868, "share_of_its_oxygens_on_Si": 0.21, "share_of_its_oxygens_on_Hf": 0.42}, "W": {"effective_coordination_number": 4.22, "oxygen_bond_angstrom": 1.814, "share_of_its_oxygens_on_Si": 0.11, "share_of_its_oxygens_on_Hf": 0.44}}, "Si_O_Si_bridges": 45, "oxygens_on_one_Si": 6, "O_O_bonds": 0}, "structure_from_the_learned_potentials": {"cell_angstrom": [10.5, 10.5, 29.0], "elements": "O Si Si Si O O O Si O O O Si Si O Si O Si Si Si O Si O O Si O O O Si Si O O O O O Si O O Si O O Si O O O O Si O O Si O O O O Si O Si O O O Si Si O O Si O O O O O O O O Hf O O Hf O O O O Hf O O Hf Hf O Hf O O O Hf O Hf O O O O O Hf O Hf O O O Hf O O Hf O O Hf Hf O O Hf O O O O Hf Hf O O O O Hf O Hf O O Hf O O O Hf O O O Hf O Hf O O Hf O O O O O Ga O O Ga W Ga Ga W O Ga O O Ga O O O O O", "tags": "11100011111001000110111001011001110001011000001100101011000001110010000121212211121221122211111221212111221211112122221122111122221211222222112111111111111111111111111", "positions_angstrom": [[6.136, 8.155, 10.264], [5.165, 7.701, 11.467], [6.586, 7.162, 9.067], [1.159, 3.825, 5.904], [6.919, 7.622, 5.919], [6.469, 1.469, 6.141], [10.245, 4.315, 9.88], [9.21, 3.763, 10.974], [9.645, 8.952, 12.262], [7.886, 0.235, 11.114], [4.927, 0.412, 13.848], [8.874, 3.632, 6.229], [10.361, 4.846, 8.404], [2.91, 0.101, 15.861], [3.841, 4.795, 5.707], [1.033, 4.197, 7.49], [7.846, 0.888, 6.818], [7.437, 1.3, 9.946], [3.434, 9.46, 10.092], [4.77, 3.497, 5.308], [6.804, 5.245, 11.288], [10.292, 0.537, 10.51], [2.655, 9.738, 13.15], [8.081, 8.376, 6.803], [1.217, 0.791, 8.14], [8.333, 4.931, 11.739], [1.856, 8.238, 7.321], [2.943, 2.968, 13.461], [0.69, 10.34, 9.374], [8.982, 2.022, 6.522], [10.392, 9.069, 8.773], [5.099, 8.615, 12.792], [7.036, 5.773, 9.766], [5.788, 6.304, 12.007], [2.26, 1.358, 7.038], [3.602, 4.779, 7.306], [3.718, 9.927, 8.531], [9.382, 10.468, 11.771], [2.317, 4.683, 5.115], [8.278, 2.679, 10.208], [4.964, 2.877, 10.969], [7.567, 8.204, 8.362], [1.594, 2.268, 5.889], [10.159, 4.002, 5.277], [4.715, 6.122, 5.386], [6.066, 3.047, 6.192], [0.292, 6.309, 14.069], [5.856, 1.706, 10.227], [0.318, 7.854, 7.797], [0.245, 6.421, 8.57], [1.872, 9.687, 10.245], [8.157, 9.908, 6.262], [1.596, 2.058, 13.369], [4.162, 3.597, 8.249], [10.211, 3.239, 12.082], [4.169, 9.954, 12.723], [7.372, 3.883, 5.667], [3.384, 2.216, 7.85], [7.768, 0.681, 8.404], [3.17, 9.232, 7.154], [5.41, 7.195, 6.396], [4.117, 3.723, 9.847], [6.067, 3.858, 11.582], [10.487, 2.308, 13.348], [5.585, 6.609, 7.911], [2.811, 0.039, 6.261], [4.209, 10.418, 11.166], [9.612, 7.793, 6.676], [8.996, 4.578, 7.552], [4.389, 8.449, 6.464], [5.712, 3.369, 7.763], [5.299, 9.2, 16.018], [4.254, 0.021, 23.456], [1.809, 7.085, 18.251], [5.726, 0.022, 22.071], [3.237, 0.03, 19.734], [2.961, 8.779, 23.828], [8.246, 7.02, 21.877], [7.04, 0.184, 18.347], [7.087, 8.701, 20.071], [0.484, 1.715, 18.674], [8.249, 3.521, 21.878], [9.615, 8.747, 20.026], [4.254, 3.522, 23.459], [6.838, 5.274, 22.363], [1.788, 0.032, 18.336], [0.527, 5.329, 18.435], [5.721, 7.023, 22.069], [0.155, 1.771, 23.879], [0.154, 8.773, 23.882], [5.835, 1.828, 18.526], [9.629, 5.303, 19.941], [8.493, 3.524, 19.78], [9.612, 1.747, 20.117], [4.38, 5.307, 19.634], [3.0, 0.023, 21.871], [5.402, 8.77, 23.884], [1.848, 8.769, 20.194], [9.506, 3.521, 23.46], [4.407, 8.827, 19.943], [1.587, 5.276, 22.357], [4.376, 1.814, 19.975], [1.155, 4.967, 16.228], [1.852, 5.213, 20.084], [1.591, 1.774, 22.356], [0.47, 7.025, 22.066], [6.052, 6.631, 15.558], [6.841, 1.772, 22.364], [4.377, 3.339, 17.91], [1.891, 3.351, 18.139], [5.865, 8.954, 18.381], [8.441, 6.988, 19.711], [5.726, 3.523, 22.072], [7.158, 5.261, 20.32], [1.59, 8.774, 22.355], [0.475, 0.024, 22.066], [0.152, 5.273, 23.882], [5.399, 5.273, 23.885], [4.463, 7.489, 17.888], [3.212, 3.516, 19.736], [9.504, 7.022, 23.459], [8.252, 0.016, 21.879], [5.76, 1.578, 16.368], [9.839, 0.045, 18.224], [9.916, 3.466, 18.25], [8.451, 0.02, 19.765], [2.998, 3.524, 21.875], [9.508, 0.02, 23.458], [8.212, 5.274, 23.833], [8.215, 1.774, 23.834], [0.514, 8.798, 18.596], [2.958, 5.278, 23.828], [7.11, 1.809, 20.235], [7.661, 8.54, 17.097], [6.839, 8.772, 22.362], [2.994, 7.032, 21.873], [0.473, 3.524, 22.067], [2.962, 1.775, 23.828], [4.251, 7.024, 23.457], [5.402, 1.772, 23.885], [3.26, 7.112, 19.64], [1.838, 1.826, 20.219], [8.212, 8.772, 23.835], [3.063, 3.728, 16.448], [4.55, 0.087, 18.082], [2.92, 7.622, 15.001], [2.573, 4.533, 13.661], [9.841, 7.054, 18.132], [10.01, 3.107, 14.676], [6.022, 5.12, 18.826], [3.712, 5.445, 16.005], [9.683, 0.923, 13.076], [2.048, 9.301, 14.784], [4.686, 0.342, 15.673], [10.001, 8.097, 13.84], [4.346, 7.188, 16.095], [7.684, 7.032, 16.12], [8.706, 5.488, 16.151], [2.07, 5.971, 14.722], [3.603, 2.536, 14.933], [7.014, 6.527, 18.164], [10.088, 4.854, 15.108], [3.735, 7.921, 10.648], [3.916, 2.579, 12.197], [6.964, 3.573, 18.372], [8.359, 7.665, 14.593], [0.353, 9.012, 15.166]]}, "structure_after_r2SCAN": {"cell_angstrom": [10.5, 10.5, 29.0], "elements": "O Si Si Si O O O Si O O O Si Si O Si O Si Si Si O Si O O Si O O O Si Si O O O O O Si O O Si O O Si O O O O Si O O Si O O O O Si O Si O O O Si Si O O Si O O O O O O O O Hf O O Hf O O O O Hf O O Hf Hf O Hf O O O Hf O Hf O O O O O Hf O Hf O O O Hf O O Hf O O Hf Hf O O Hf O O O O Hf Hf O O O O Hf O Hf O O Hf O O O Hf O O O Hf O Hf O O Hf O O O O O Ga O O Ga W Ga Ga W O Ga O O Ga O O O O O", "tags": "11100011111001000110111001011001110001011000001100101011000001110010000121212211121221122211111221212111221211112122221122111122221211222222112111111111111111111111111", "positions_angstrom": [[6.148, 8.115, 10.272], [5.139, 7.644, 11.433], [6.599, 7.143, 9.061], [1.159, 3.825, 5.904], [6.919, 7.622, 5.919], [6.469, 1.469, 6.141], [10.25, 4.316, 9.882], [9.213, 3.75, 10.966], [9.699, 8.934, 12.151], [7.884, 0.22, 11.091], [4.967, 0.392, 13.722], [8.874, 3.632, 6.229], [10.361, 4.846, 8.404], [2.926, 0.095, 15.696], [3.841, 4.795, 5.707], [1.033, 4.197, 7.49], [7.846, 0.888, 6.818], [7.443, 1.292, 9.93], [3.426, 9.421, 10.065], [4.77, 3.497, 5.308], [6.8, 5.205, 11.271], [10.294, 0.566, 10.48], [2.652, 9.766, 13.018], [8.081, 8.376, 6.803], [1.217, 0.791, 8.14], [8.33, 4.909, 11.74], [1.856, 8.238, 7.321], [2.94, 2.873, 13.374], [0.693, 10.339, 9.364], [8.982, 2.022, 6.522], [10.392, 9.069, 8.773], [5.057, 8.55, 12.76], [7.042, 5.745, 9.753], [5.746, 6.241, 11.969], [2.26, 1.358, 7.038], [3.602, 4.779, 7.306], [3.718, 9.927, 8.531], [9.388, 10.455, 11.719], [2.317, 4.683, 5.115], [8.282, 2.671, 10.201], [4.977, 2.851, 10.928], [7.567, 8.204, 8.362], [1.594, 2.268, 5.889], [10.159, 4.002, 5.277], [4.715, 6.122, 5.386], [6.066, 3.047, 6.192], [0.341, 6.282, 13.9], [5.862, 1.693, 10.179], [0.318, 7.854, 7.797], [0.245, 6.421, 8.57], [1.87, 9.678, 10.237], [8.157, 9.908, 6.262], [1.603, 1.958, 13.286], [4.162, 3.597, 8.249], [10.215, 3.206, 12.062], [4.186, 9.925, 12.643], [7.372, 3.883, 5.667], [3.384, 2.216, 7.85], [7.768, 0.681, 8.404], [3.17, 9.232, 7.154], [5.41, 7.195, 6.396], [4.132, 3.743, 9.843], [6.08, 3.81, 11.576], [10.501, 2.248, 13.305], [5.585, 6.609, 7.911], [2.811, 0.039, 6.261], [4.262, 10.369, 11.089], [9.612, 7.793, 6.676], [8.996, 4.578, 7.552], [4.389, 8.449, 6.464], [5.712, 3.369, 7.763], [5.33, 9.19, 15.827], [4.329, 0.027, 23.194], [1.874, 7.089, 18.009], [5.801, 0.028, 21.809], [3.281, 0.051, 19.478], [3.036, 8.785, 23.566], [8.321, 7.027, 21.615], [7.083, 0.192, 18.11], [7.144, 8.702, 19.818], [0.547, 1.716, 18.411], [8.324, 3.528, 21.616], [9.672, 8.748, 19.755], [4.329, 3.528, 23.197], [6.913, 5.281, 22.101], [1.842, 0.027, 18.091], [0.584, 5.355, 18.198], [5.796, 7.029, 21.807], [0.23, 1.777, 23.617], [0.229, 8.779, 23.62], [5.913, 1.858, 18.283], [9.676, 5.321, 19.689], [8.575, 3.534, 19.522], [9.681, 1.748, 19.85], [4.445, 5.338, 19.448], [3.076, 0.029, 21.609], [5.477, 8.777, 23.622], [1.911, 8.776, 19.934], [9.581, 3.528, 23.198], [4.469, 8.864, 19.694], [1.662, 5.282, 22.095], [4.436, 1.835, 19.706], [1.192, 5.0, 16.079], [1.91, 5.207, 19.832], [1.666, 1.78, 22.094], [0.545, 7.031, 21.804], [6.102, 6.616, 15.322], [6.916, 1.778, 22.102], [4.502, 3.477, 17.692], [1.998, 3.31, 17.883], [5.915, 8.976, 18.136], [8.484, 6.99, 19.443], [5.801, 3.529, 21.81], [7.202, 5.257, 20.057], [1.665, 8.78, 22.093], [0.55, 0.03, 21.804], [0.227, 5.279, 23.62], [5.474, 5.279, 23.623], [4.532, 7.477, 17.664], [3.279, 3.539, 19.495], [9.579, 7.029, 23.197], [8.327, 0.022, 21.617], [5.814, 1.612, 16.163], [9.892, 0.052, 17.961], [10.006, 3.48, 18.011], [8.521, 0.021, 19.498], [3.074, 3.53, 21.613], [9.584, 0.026, 23.196], [8.287, 5.281, 23.571], [8.29, 1.78, 23.572], [0.565, 8.8, 18.328], [3.034, 5.284, 23.566], [7.183, 1.819, 19.979], [7.694, 8.522, 16.907], [6.914, 8.778, 22.1], [3.069, 7.038, 21.611], [0.548, 3.531, 21.805], [3.037, 1.781, 23.566], [4.326, 7.03, 23.195], [5.477, 1.778, 23.623], [3.328, 7.136, 19.394], [1.899, 1.826, 19.964], [8.287, 8.778, 23.573], [3.141, 3.769, 16.233], [4.584, 0.126, 17.807], [2.938, 7.644, 14.816], [2.543, 4.419, 13.639], [9.891, 7.056, 17.871], [10.08, 3.056, 14.641], [6.047, 5.082, 18.555], [3.757, 5.495, 15.773], [9.67, 0.882, 13.046], [2.054, 9.311, 14.645], [4.708, 0.354, 15.548], [10.053, 8.053, 13.706], [4.419, 7.228, 15.852], [7.722, 7.008, 15.928], [8.738, 5.462, 15.944], [2.107, 5.983, 14.584], [3.651, 2.451, 14.824], [7.068, 6.478, 17.912], [10.139, 4.828, 14.95], [3.72, 7.874, 10.601], [3.913, 2.509, 12.119], [7.067, 3.569, 18.116], [8.399, 7.659, 14.411], [0.38, 8.951, 15.075]]}, "run_times": ["melt and quench of 2 cells with the learned potential PET-MAD, 64 runs (167 atoms): 2,090 to 6,713 s each on 4 vCPUs (AMD EPYC, Intel Xeon).", "r²SCAN relaxation, 127 runs (167 atoms): 114 to 1,337 s each on 16 vCPUs (AMD EPYC, Intel Xeon).", "HSE06 single point, 4 runs (167 atoms): 432 to 1,443 s each on 16 vCPUs (AMD EPYC, Intel Xeon)."]}